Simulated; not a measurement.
{"formula": "Zr3Cu2Zn7", "space_group": "R-3m", "property": "magnetic ground state among collinear orders", "method": {"name": "r²SCAN", "program": "dft", "known_error": "On metals with no moment on V to Ni or in an f shell in our tests, it told rightly whether a magnet has a net moment or is an antiferromagnet in 4 of 7, gave moments to 7 of 18 that have no magnetic order, and made weak magnets' moments several times too large. Its competing phases and elements may have used any of our builds. Put on one zero, their energies agreed within 0.13 meV per atom in nine of ten, but about one magnetic run in fifty ended in another state."}, "notes": ["The moments are spins alone, and a site's is that within a sphere whose radius is about 0.4 of its atom's shortest bond.", "A label such as Zr1 counts that element's sites, in the structure's order.", "r²SCAN can give a metal moments that are too large, or that the real one lacks, and can choose the wrong order."], "caution": "Some of these results are doubtful; see the notes after them.", "structure": {"cell": {"a": 5.128, "c": 24.55}, "sites": [["Zr", "3a", 0, 0, 0], ["Zr", "6c", 0, 0, 0.1428], ["Cu", "6c", 0, 0, 0.3345], ["Zn", "3b", 0, 0, 0.5], ["Zn", "18h", 0.1641, 0.8359, 0.2517]], "relaxed_in": "r²SCAN", "starting_structure": "a calculated one from the Alexandria database"}, "values": {"magnetic_order": "ferromagnetic", "kind_of_order_is_decided_in_this_method": true, "net_moment_μB_per_formula_unit": 2.55, "magnetisation_T": 0.16, "site_moments_μB": {"Zr1": 0.2, "Zr2": 0.62}, "spin_polarisation_at_fermi_level_percent": -22, "list_of_orders": [{"order": "parallel spins", "energy_meV_per_magnetic_atom": 0}, {"order": "spins opposed in none of the Zr2–Zr2 pairs at 3.18 Å and half at 7.01 Å (0.2 to 0.6 μB on only 5/6 of the Zr)", "energy_meV_per_magnetic_atom": 12.8}, {"order": "spins opposed in none of the Zr2–Zr2 pairs at 3.18 Å and all at 7.01 Å (0.6 μB on only 2/3 of the Zr)", "energy_meV_per_magnetic_atom": 25}, {"order": "spins opposed in 1/3 of the Zr2–Zr2 pairs at 3.18 Å and all at 7.01 Å (0.5 μB on only 2/3 of the Zr)", "energy_meV_per_magnetic_atom": 53}]}, "ground_state": {"method": "r²SCAN", "program": "dft", "energy_above_hull_meV_per_atom": 18}, "notes_on_the_results": {"notes": ["By their coarse meshes of k-points, the list's energies can be several meV off.", "The polarisation is averaged over about 0.1 eV, and is negative since it favours the minority spin.", "This is the lowest state found from ten collinear starts. The list's distances and energies, per magnetic atom, are from rougher runs with fewer k-points, on the structure relaxed from parallel spins. With the two compared states relaxed and with the full k-points, the best other state of short period (spins opposed in none of the pairs at 3.18 Å and all at 7.01 Å) lies 25 meV per magnetic atom higher. An order that turns over less often, as with two layers up and two down, or unevenly, as with one spin in four, lies closer to parallel spins, at +12.7 meV per magnetic atom with the full k-points, but isn't counted as the best other state. The list leaves out further states, from +55 up. The atoms that count as magnetic here are 2/3 of the Zr."]}}